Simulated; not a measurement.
{"formula": "Ca2CrN3", "space_group": "C2/c", "property": "orbital make-up of the electronic states", "method": {"name": "r²SCAN, with Löwdin's projections of the states", "program": "our DFT code", "known_error": "In our tests on 61 crystals, our DFT code and VASP agreed within 0.05 eV on a centre and 1 point on a share nine times in ten, but another choice of orbitals often changes a share by 10 to 60% of itself, and typically moves a centre by 0.1 eV, or by 0.3 for an early metal's d and 0.7 for a metal's p."}, "notes": ["Our DFT code projects the states on free atoms' orbitals, made orthogonal by Löwdin's method, and our own script averages over energy, so counts and shares are approximate.", "A shell's centre is the mean energy of the middle 80% of its filled states, over all its element's atoms, and its marks are the means around their 10% and 90% points. Its count includes its share of the bonds, so a formally empty shell has one too.", "What a shell has below the lowest energy that is counted, as in the 2s bands of N, O and F, is left out, so its count can be short.", "Energies are from the valence-band top, and states are counted down to −12 eV. A shell may have gaps between its marks, so its centre is a mean and needn't be a level. Weight in a distant band can pull a mark far out, and the centre too.", "The shares of the highest filled and the lowest empty state are means over any states that are degenerate with them. Those within 0.3 eV can differ, since a flatter band nearby can outweigh that state.", "The rest of the states lies in shells that aren't named, such as most elements' outer s, or in no orbital, as between the atoms. Most metals' empty p shells aren't projected on, so their neighbours' counts and shares take in part of that weight.", "The empty d shell of Ca is projected on for the shares, and not for the counts.", "The d shell of Ca is wide enough to take in part of the neighbours' states, so its weight in the filled states can be too high.", "The remaining notes are on the crystal's structure and ground state.", "r²SCAN can choose the wrong magnetic order, or give one to a crystal that really has none."], "caution": "The crystal's structure or ground state is in some doubt; see the notes after the results.", "structure": {"cell": {"a": 5.461, "b": 10.364, "c": 11.531, "beta": 91.29}, "sites": [["Ca", "8f", 0.2321, 0.1106, 0.4217], ["Ca", "8f", 0.2383, 0.2007, 0.854], ["Cr", "8f", 0.2388, 0.4988, 0.3383], ["N", "4e", 0, 0.0122, 0.25], ["N", "4e", 0, 0.5735, 0.25], ["N", "8f", 0.1995, 0.3355, 0.3679], ["N", "8f", 0.2226, 0.0936, 0.0389]], "relaxed_in": "r²SCAN", "starting_structure": "a guess, made by putting other elements into another crystal's structure, and relaxing or resizing it with learned potentials"}, "values": {"filled_shells": {"Cr 3d": {"electrons_per_atom": 4.3, "centre_eV": -4.67, "lower_mark_eV": -6.0, "upper_mark_eV": -1.3}, "N 2p": {"electrons_per_atom": 4.4, "centre_eV": -4.05, "lower_mark_eV": -5.8, "upper_mark_eV": -2.4}}, "shares_within_0.3_eV_of_the_valence_band_top_percent": {"Cr 3d": 53, "N 2p": 32, "Ca 3d": 11, "the rest": 4}, "shares_within_0.3_eV_of_the_conduction_band_bottom_percent": {"Cr 3d": 52, "N 2p": 26, "Ca 3d": 14, "the rest": 7}, "shares_of_the_highest_filled_state_percent": {"Cr 3d": 52, "N 2p": 35, "Ca 3d": 10, "the rest": 4}, "shares_of_the_lowest_empty_state_percent": {"Cr 3d": 53, "N 2p": 21, "Ca 3d": 19, "the rest": 7}}, "ground_state": {"method": "r²SCAN", "program": "our DFT code", "energy_above_hull_meV_per_atom": 39, "magnetic_order": "antiferromagnetic"}, "notes_on_the_results": {"notes": ["The remaining notes are on the crystal's structure and ground state.", "The crystal lies 39 meV per atom above another structure of this formula, a measured one (COD 7012864) in space group P-1.", "Calculated moments can open a gap as narrow as this crystal's in one that is really a metal, as r²SCAN's do in TaSe₂, though a real gap may also be wider."]}, "run_times": {"this_property": ["Our DFT code, r²SCAN single point with density of states, 2 runs (48 atoms, 72 k-points, 300-point k-mesh for the density of states, spin-polarised): 11 to 12 min each on 16 vCPUs (AMD EPYC).", "Of these, the runs added for the analysis of the shells (methods run: r²SCAN) used 3.1 vCPU-hours.", "Of these, the runs added for the analysis of the band edges (methods run: r²SCAN) used 3.1 vCPU-hours.", "A calculation may also rest on runs that weren't added for it."]}}